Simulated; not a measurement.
{"formula": "Be(H2PO2)2", "space_group": "P4_12_12", "property": "surface energy and band edges", "of": {"face": "(1 0 4)", "termination": "H, with H4O at 0.20 Å beneath it as cut"}, "method": {"name": "r²SCAN+rVV10 on a slab, with HSE06 for the band edges that are marked so", "program": "dft", "known_error": "In our tests on ten faces, ionisation energies were on average 0.4 eV off in HSE06 and 0.8 in r²SCAN, and up to 1.1 and 1.7 too low (MgO), and seven faces' affinities 0.3 and 0.4 eV off on average, and up to 0.9 and 1.2; the surface energy is untested."}, "notes": ["The cut parts groups that share a corner in the crystal, and leaves the bridging O on only one of them. Such a face may bond again in a way that wasn't found, and lie much lower.", "The band edges are the crystal's own, and leave out the face's states in the gap.", "Layers, chains or molecules can stay where the learned potential left them, with forces under the limit, so the outer atoms' moves are unsure.", "The cut breaks 2.9 Be–O (1.61 to 1.62 Å) bonds per nm², for the two new faces together.", "The slab is bare and stoichiometric. A learned potential (PET-OMat) chose its cut and starting positions, from which r²SCAN+rVV10 relaxed it, with its middle held. A reconstruction may have been missed.", "The remaining notes are on the crystal's structure and ground state.", "The gap in r²SCAN+rVV10 is typically 20 to 30% too narrow, by our tests."], "caution": "Some of these results are doubtful; see the notes after them.", "structure": {"cell": {"a": 4.998, "c": 19.024}, "sites": [["Be", "4a", 0.01, 0.01, 0], ["H", "8b", 0.0075, 0.1623, 0.1851], ["H", "8b", 0.018, 0.4378, 0.3543], ["P", "8b", 0.0036, 0.4411, 0.1752], ["O", "8b", 0.0565, 0.2197, 0.9362], ["O", "8b", 0.0617, 0.7113, 0.9715]], "relaxed_in": "r²SCAN+rVV10", "starting_structure": "a measured one from the Crystallography Open Database", "slab": {"atoms": 264, "thickness_A": 20.7, "surface_cell": {"a": 5.0, "b": 27.6, "gamma": 90.0}}}, "values": {"surface_energy_J_per_m2": 0.44, "ionisation_energy_eV": 7.19, "electron_affinity_eV": 0.77, "ionisation_energy_hse06_eV": 7.89, "electron_affinity_hse06_eV": 0.37, "gap_at_face_eV": 4.53, "filled_surface_states_above_valence_top_eV": 1.37, "empty_surface_states_below_conduction_bottom_eV": 0.53, "tensile_surface_stress_averaged_over_directions_N_per_m": -0.1, "outer_atoms_move_out_from_slab_middle_A": {"H": -0.15}}, "ground_state": {"method": "r²SCAN+rVV10", "program": "dft", "energy_above_hull_meV_per_atom": 32, "magnetic_order": "none"}, "notes_on_the_results": {"notes": ["Relaxing moves O atoms by up to 1.8 Å, so the values are of a face that has rearranged, and may no longer end as it was cut.", "The lowest of the face's empty states lies only 1.29 eV under the vacuum level, and so may reach well outside the face.", "The gap is wider than any in our tests, so the band edges may be off by more than in those.", "The remaining notes are on the crystal's structure and ground state.", "Its volume ends 6% smaller than in the measured structure from which it began. The calculation leaves out thermal and zero-point expansion."]}, "run_times": {"this_property": ["The learned potential PET-OMat, first guess at the structure, which DFT may not use (44 atoms): 17 s on 4 vCPUs (AMD EPYC).", "The learned potential PET-OMat, screening and relaxations of candidate slabs, 4 runs: from 16 s (at most 128 atoms) to 37 min (at most 200 atoms, 9 faces) on 16 vCPUs (AMD EPYC), summing to 53 min.", "r²SCAN+rVV10 relaxation in a fixed cell, 6 runs (cell with vacuum): from 19 s (44 atoms, 16 k-points, 7 steps) to 2.4 min (264 atoms, 4 k-points, 8 steps) on 16 vCPUs (AMD EPYC), summing to 6.5 min.", "r²SCAN+rVV10 single point, 10 runs: from 7 s (44 atoms, 9 k-points, cell with vacuum) to 98 s (264 atoms, 5 k-points, cell with vacuum) on 16 vCPUs (AMD EPYC), summing to 4.9 min.", "r²SCAN+rVV10 single point (44 atoms, 35 k-points): 32 s on 4 vCPUs (AMD EPYC).", "r²SCAN+rVV10 single point with band energies, 3 runs (cell with vacuum): from 58 s (88 atoms, 25 k-points, bands at 28 k-points) to 4.9 min (264 atoms, 5 k-points, bands at 13 k-points) on 16 vCPUs (AMD EPYC), summing to 7.0 min.", "r²SCAN+rVV10 single point with band energies, 2 runs (44 atoms, bands at 1 k-point): 13 s (16 k-points) and 15 s (18 k-points) on 4 vCPUs (AMD EPYC).", "HSE06 single point (44 atoms, 16 k-points): 24 s on 16 vCPUs (AMD EPYC).", "HSE06 single point, 3 runs (cell with vacuum): from 27 s (44 atoms, 9 k-points) to 4.3 min (176 atoms, 3 k-points) on 16 vCPUs (AMD EPYC), summing to 5.2 min.", "Together these used 21 vCPU-hours.", "These runs were for 3 cuts of its faces together."]}}